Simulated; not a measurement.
{"formula": "V2CoGa", "space_group": "Immm", "property": "relaxed structure and formation energy", "method": {"name": "r²SCAN", "program": "dft", "known_error": "On magnetic metals in our tests, it missed measured formation enthalpies by 0.08 eV per atom and volumes by 2% on average. Its competing phases and elements may have used any of our builds. Put on one zero, their energies agreed within 0.13 meV per atom in nine of ten, but about one magnetic run in fifty ended in another state."}, "notes": ["A learned potential took the relaxation's first steps, and DFT finished it. No distortion of lower symmetry was looked for, except any that an order of spins or orbitals brings, so the crystal may be unstable against one.", "The hull is built from a list of measured and predicted phases of these elements, in the same method. Most of those were relaxed by a learned potential and then loosely by DFT, which in a few left the potential's cell as it was.", "In our tests the cohesive energies of 22 transition metals missed by 0.4 eV per atom on average, and a compound carries its elements' errors in proportion.", "The states at the Fermi level are averaged over about 0.1 eV.", "The formation energy is relative to bcc V, ferromagnetic fcc Co (lower in r²SCAN than its usual form) and α-Ga.", "Our list of phases has no other structure of this formula, so none was compared.", "r²SCAN puts the magnetic metals Cr, Fe and Co too low in energy beside many of their compounds, so one that has been made can seem unstable, most of all where that element is among its competing phases. In our tests, the formation energies of CoSb, Co₂P, Zr₂Co, HfCo₂, FeGe, FeSi and Cr₃Si lay about 0.1 to 0.2 eV per atom above measured ones, but those of Pt's alloys with Cr or Fe (CrPt₃, FePt, FePt₃ and Fe₃Pt) lay about as far below.", "A non-collinear magnetic order, of which none was calculated, may be lower.", "r²SCAN can give a metal moments that are too large, or that the real one lacks, and can choose the wrong order."], "caution": "Some of these results are doubtful; see the notes after them.", "values": {"formation_energy_eV_per_atom": -0.23, "energy_above_hull_meV_per_atom": 67, "cohesive_energy_eV_per_atom": 4.46, "band_gap_eV": 0.0, "states_at_fermi_level_per_eV_per_atom": 0.54, "unenhanced_sommerfeld_coefficient_mJ_per_K2_per_mol_of_atoms": 1.26, "density_g_per_cm3": 7.5, "volume_Å3_per_atom": 12.77, "magnetic_order": "antiferromagnetic", "kind_of_order_is_decided_in_this_method": true, "net_moment_μB_per_formula_unit": 0.0, "dimensions_of_bonding": 3, "is_polar": false, "nearest_neighbours_Å": {"V–Co": 2.52, "Co–Ga": 2.57}, "neighbours": {"V": "4 Co (2 at 2.52 and 2 at 2.80 Å), 4 V at 2.58 Å and 4 Ga (2 at 2.64 and 2 at 2.69 Å) [cuboctahedron]", "Co": "8 V (4 at 2.52 and 4 at 2.80 Å) and 4 Ga at 2.57 Å [cuboctahedron]", "Ga": "4 Co at 2.57 Å and 8 V (4 at 2.64 and 4 at 2.69 Å) [cuboctahedron]"}, "shortest_distances_of_other_pairs_Å": {"Co–Co": 3.38, "Ga–Ga": 3.38}, "lowest_mixture_of_other_formulas": [{"formula": "V3Ga", "space_group": "Fm-3m", "share_of_atoms": 0.5, "formation_energy_eV_per_atom": -0.278, "structure_is_from": "our own calculations"}, {"formula": "Co2VGa", "space_group": "Fm-3m", "share_of_atoms": 0.5, "formation_energy_eV_per_atom": -0.318, "structure_is_from": "the Materials Project"}], "energy_above_that_mixture_meV_per_atom": 67}, "structure": {"cell": {"a": 3.385, "b": 3.875, "c": 7.786}, "sites": [["V", "4i", 0, 0, 0.2402], ["Co", "2b", 0, 0.5, 0.5], ["Ga", "2d", 0.5, 0, 0.5]], "relaxed_in": "r²SCAN", "before_relaxation": {"source": "a calculated one from the Alexandria database", "space_group": "Immm", "cell": {"a": 3.035, "b": 3.939, "c": 8.435}, "sites": [["V", "4i", 0, 0, 0.2412], ["Co", "2b", 0, 0.5, 0.5], ["Ga", "2d", 0.5, 0, 0.5]]}}, "notes_on_the_results": {"notes": ["In its magnetic order, a distortion strains the crystal by up to 0.4%, which is averaged out in the structure that is given."]}, "run_times": {"relaxation_and_ground_state": ["The learned potential PET-OMat, first guess at the structure, which DFT may not use (4 atoms): 15 s on 4 vCPUs (AMD EPYC).", "r²SCAN single point, 26 runs: from 5 s (4 atoms, 588 k-points, spin-polarised, light settings) to 3.2 min (16 atoms, 1,176 k-points, spin-polarised) on 4 vCPUs, summing to 9.8 min.", "r²SCAN single point, 2 runs (spin-polarised, light settings): 9 s (16 atoms, 160 k-points) and 10 s (8 atoms, 400 k-points) on 16 vCPUs (AMD EPYC).", "r²SCAN relaxation, 10 runs: from 25 s (4 atoms, 768 k-points, spin-polarised, 12 steps) to 4.1 min (4 atoms, 4,320 k-points, spin-polarised, 8 steps) on 4 vCPUs, summing to 12 min.", "r²SCAN relaxation (8 atoms, 400 k-points, spin-polarised, 5 steps): 19 s on 16 vCPUs (AMD EPYC).", "r²SCAN relaxation, 2 runs (4 atoms, 4,704 k-points, spin-polarised, 7 steps): 6 to 8 s each on one H100 GPU.", "r²SCAN single point, 5 runs (spin-polarised, light settings): from 16 s (4 atoms, 768 k-points) to 5.0 min (8 atoms, 324 k-points) on 4 vCPUs (Intel Xeon), summing to 7.2 min.", "r²SCAN single point (8 atoms, 480 k-points, spin-polarised, light settings): 6 s on one H100 GPU.", "r²SCAN single point with band energies (8 atoms, 864 k-points, bands at 614 k-points, spin-polarised): 16 s on 16 vCPUs (AMD EPYC).", "Together these used 2.2 vCPU-hours and 20 s of an H100."]}}